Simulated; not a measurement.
{"formula": "CeRu4Sb12", "space_group": "Im-3", "property": "relaxed structure and ground state", "method": {"name": "r²SCAN0", "program": "dft", "in_general": "The crystal is relaxed with density functional theory in a plane-wave PAW code, using r²SCAN0, a hybrid of r²SCAN with a quarter of exact exchange, with spin. DFT starts from a learned potential's guess (PET-MAD or PET-OMat) where that lies near the starting structure, and from the starting structure too where the guess goes far. A few collinear magnetic orders are tried wherever a moment survives, and the relaxation keeps the starting symmetry unless such an order lowers it. All this is at 0 K, for perfectly ordered crystals, without zero-point energy, spin–orbit coupling, a Hubbard U or long-range dispersion forces. Here r²SCAN relaxes each crystal first and searches its magnetic orders. r²SCAN0 then relaxes it again on a coarser k-mesh, and its energy is corrected to the usual mesh by the change that r²SCAN shows between the two. In HSE06, where we tested it, that leaves an error of about 2 meV per atom in an insulator, and up to 20 in a metal. Where both functionals give a crystal no moments and a gap of over 0.15 eV, and r²SCAN shows that the coarser mesh displaces its structure, that is corrected in the same way.", "caveats": ["Elemental Ce has several states of the f electrons in r²SCAN0, and we haven't checked that the lowest is found. So a formation energy is less sure than usual."]}, "notes": ["Ce's 4f electrons are in the valence. Functionals often place such levels poorly, and we haven't tested r²SCAN0 on them.", "r²SCAN0 began from r²SCAN's result, and ran on a coarser k-mesh. Its energy is corrected to the usual mesh by the change that r²SCAN shows between the two, which in a metal leaves it uncertain by 5 to 20 meV per atom.", "Elemental Ce has several states of the f electrons in r²SCAN0, and we haven't checked that the lowest is found. So a formation energy is less sure than usual."], "structure": {"cell": {"a": 9.243}, "sites": [["Ce", "2a", 0, 0, 0], ["Ru", "8c", 0.25, 0.25, 0.25], ["Sb", "24g", 0, 0.1577, 0.342]], "relaxed_in": "r²SCAN0", "starting_structure": "a calculated one from the Materials Project", "before_relaxation": {"space_group": "Im-3", "cell": {"a": 9.377}, "sites": [["Ce", "2a", 0, 0, 0], ["Ru", "8c", 0.25, 0.25, 0.25], ["Sb", "24g", 0, 0.158, 0.3383]]}}, "values": {"volume_Å3_per_atom": 23.22, "density_g_per_cm3": 8.44, "formation_energy_eV_per_atom": -0.572, "band_gap_eV": 0.0, "magnetic_order": "ferromagnetic", "net_spin_moment_μB_per_formula_unit": 0.5, "largest_atomic_spin_moment_μB": 1.04}, "notes_on_the_results": {"notes": ["Relaxed CeRu₄Sb₁₂: space group Im-3, 17 atoms in the primitive cell, 23.22 Å³ per atom, 8.44 g/cm³", "Neighbours: Ce has 12 Sb at 3.48 Å. Ru has 6 Sb at 2.61 Å [octahedron, angles 84 to 96°]. Sb has 2 Ru at 2.61 Å (125° apart), 2 Sb at 2.91 and 2.92 Å and 1 Ce at 3.48 Å.", "Formation energy: −0.572 eV per atom, from distorted fcc Ce (space group I4/mmm, ferromagnetic in the lowest state that our search found in r²SCAN0), hcp Ru (space group P6_3/mmc) and rhombohedral Sb (space group R-3m).", "Magnetism: ferromagnetic, with a net moment of 0.50 μB per formula unit (μ₀M = 0.015 T). The moments within atomic spheres, whose radii are about 0.4 of each atom's shortest bond and so grow with it, are Ce 1.04, Ru −0.04 μB. r²SCAN searched the magnetic orders from four collinear starts, and its best with opposed spins was then relaxed in r²SCAN0 too. In r²SCAN0 that lies 44 meV per Ce above parallel spins, give or take 850 on these k-meshes, which is too little to rank them. In r²SCAN itself, the best order with opposed spins lies 11.5 meV per Ce below parallel spins.", "The d or f electrons can settle in several states. Started with a U on them, they end 80 meV per atom lower than from the usual start, before r²SCAN0 moves any atom, and that state is given. The U itself isn't in the result.", "r²SCAN had relaxed the crystal to 23.87 Å³ per atom.", "Band gap (r²SCAN0): none, so it is a metal."]}, "run_times": {"this_calculation": ["r²SCAN single point, 6 runs: from 35 s (17 atoms, 5×5×5 k-mesh, light settings) to 4.8 min (34 atoms, 4 k-points, spin-polarised) on 4 vCPUs, summing to 16 min.", "r²SCAN single point, 6 runs (spin-polarised): from 44 s (34 atoms, 54 k-points, light settings) to 9.3 min (34 atoms, 64 k-points, light settings) on 16 vCPUs, summing to 23 min.", "r²SCAN single point (34 atoms, 108 k-points, spin-polarised): 22 min on 32 vCPUs (AMD EPYC).", "r²SCAN relaxation (17 atoms, 5×5×5 k-mesh, spin-polarised, 5 steps): 3.0 min on 16 vCPUs (Intel Xeon).", "r²SCAN0 single point, with its SCF unconverged (34 atoms, 4 k-points, spin-polarised): 1.8 min on 32 vCPUs (AMD EPYC).", "r²SCAN0 single point, 2 runs (34 atoms, 4 k-points, spin-polarised): 5.7 to 11 min each on 32 vCPUs (AMD EPYC).", "r²SCAN0 single point, 2 runs (17 atoms, 2×2×2 k-mesh, spin-polarised): 3.0 min each on 16 vCPUs (AMD EPYC).", "PBEsol+U single point, 4 runs (spin-polarised): from 14 s to 81 s (both of those: 17 atoms, 2×2×2 k-mesh) on 4 vCPUs (AMD EPYC), summing to 3.4 min.", "PBEsol+U single point (34 atoms, 4 k-points, spin-polarised): 61 s on 16 vCPUs (Intel Xeon).", "PBEsol+U search for the lowest filling of the orbitals (34 atoms, 4 k-points, spin-polarised, light settings): 2.8 min on 16 vCPUs (AMD EPYC).", "PBEsol+U search for the lowest filling of the orbitals (17 atoms, 2×2×2 k-mesh, spin-polarised, light settings): 1.7 min on 4 vCPUs (AMD EPYC).", "r²SCAN0 relaxation (17 atoms, 2×2×2 k-mesh, spin-polarised, 5 steps): 12 min on 16 vCPUs (AMD EPYC).", "r²SCAN0 relaxation (34 atoms, 4 k-points, spin-polarised, 5 steps): 25 min on 32 vCPUs (AMD EPYC).", "Together these used 49 vCPU-hours."]}}